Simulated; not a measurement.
{"formula": "Ca2WO5", "space_group": "Pnma", "property": "phonon spectrum", "method": {"name": "harmonic phonons by finite displacements in r²SCAN", "program": "Our DFT code for the forces and phonopy 4.13 for the interpolation, with our own scripts for the force constants and sums", "known_error": "In our tests of r²SCAN, 11 of 136 crystals with a measured structure had an imaginary mode, and in 7 crystals whose lowest mode was at 20i to 73i cm⁻¹, VASP's lay within 9 cm⁻¹ of it."}, "notes": ["The force constants are from frozen waves at 8 distinct wavevectors, on a superlattice that is at least 10 Å across.", "The LO–TO splitting is from Born charges and ε∞ found by perturbation theory in our DFT code with r²SCAN.", "The optical frequencies at Γ are without the shift of the longitudinal modes.", "The zone's boundary is listed only where a wave doubles the cell.", "The dispersion's lines are in the reciprocal axes of the conventional cell, and run from Γ up to the wave that doubles the primitive cell. A point with * is interpolated, which is least sure for the lowest branches, and can make a real mode imaginary. At ζ = 0 the longitudinal modes have their shift for that direction. Only the lowest and the highest modes are listed, and … stands for the rest.", "A negative frequency is an imaginary one.", "Wavevectors q are in the reciprocal axes of the conventional cell.", "The values leave out spin–orbit coupling.", "The remaining notes are on the crystal's structure and ground state.", "In a wide-gap oxide of Ti, V, Nb, Ta, Mo or W, the gap in r²SCAN is typically 0 to 15% below the measured edge of absorption, by our tests."], "caution": "Some of these results are doubtful; see the notes after them.", "structure": {"cell": {"a": 7.153, "b": 5.38, "c": 10.521}, "sites": [["Ca", "4c", 0.001, 0.25, 0.2317], ["Ca", "4c", 0.1579, 0.25, 0.5799], ["W", "4c", 0.1886, 0.25, 0.9384], ["O", "4a", 0, 0, 0], ["O", "4c", 0.062, 0.25, 0.7858], ["O", "4c", 0.2712, 0.25, 0.1181], ["O", "8d", 0.1469, 0.4996, 0.3985]], "relaxed_in": "r²SCAN", "starting_structure": "a calculated one from the Alexandria database"}, "values": {"has_imaginary_modes": true, "most_imaginary_frequency_cm-1": -145, "most_imaginary_at": "Γ", "highest_frequency_cm-1": 904, "optical_frequencies_at_gamma_cm-1": [-145, -137, -116, -110, -87, -48, 29, 43, 44, 52, 73, 74, 76, 80, 87, 105, 106, 114, 115, 119, 123, 126, 133, 136, 143, 148, 156, 159, 168, 170, 171, 176, 177, 177, 189, 192, 195, 195, 202, 215, 237, 239, 262, 263, 267, 286, 292, 297, 308, 310, 312, 326, 329, 339, 346, 349, 349, 376, 376, 377, 384, 389, 414, 415, 431, 438, 460, 464, 466, 472, 480, 485, 491, 546, 561, 569, 576, 579, 580, 664, 686, 686, 695, 697, 720, 723, 751, 757, 800, 859, 866, 900, 902], "highest_longitudinal_frequency_at_gamma_cm-1": 904, "frequencies_at_zone_boundary_cm-1": {"q = (1/2, 0, 1/2)": [-140, -140, -123, -123, -39, -39, 42, 42, 46, 46, 61, 61, 75, 75, 81, 81, 83, 83, 108, 108, 116, 116, 122, 122, 130, 130, 136, 136, 145, 145, 155, 155, 176, 176, 182, 182, 188, 188, 205, 205, 231, 231, 238, 238, 267, 267, 272, 272, 274, 274, 310, 310, 322, 322, 322, 322, 324, 324, 366, 366, 370, 370, 378, 378, 429, 429, 438, 438, 440, 440, 460, 460, 478, 478, 492, 492, 564, 564, 578, 578, 606, 606, 676, 676, 684, 684, 697, 697, 750, 750, 810, 810, 871, 871, 900, 900], "q = (0, 0, 1/2)": [-139, -139, -116, -116, -60, -60, -33, -33, 24, 24, 54, 54, 72, 72, 91, 91, 93, 93, 100, 100, 114, 114, 115, 115, 127, 127, 133, 133, 149, 149, 163, 163, 175, 175, 177, 177, 180, 180, 187, 187, 194, 194, 230, 230, 266, 266, 289, 289, 289, 289, 300, 300, 308, 308, 330, 330, 337, 337, 346, 346, 376, 376, 384, 384, 421, 421, 425, 425, 455, 455, 475, 475, 478, 478, 487, 487, 566, 566, 578, 578, 586, 586, 686, 686, 696, 696, 721, 721, 744, 744, 805, 805, 863, 863, 903, 903], "q = (1/2, 0, 0)": [-135, -135, -124, -124, -46, -46, 44, 44, 51, 51, 64, 64, 68, 68, 75, 75, 95, 95, 100, 100, 108, 108, 116, 116, 133, 133, 138, 138, 152, 152, 163, 163, 167, 167, 186, 186, 190, 190, 212, 212, 223, 223, 230, 230, 262, 262, 275, 275, 275, 275, 305, 305, 314, 314, 333, 333, 347, 347, 355, 355, 364, 364, 398, 398, 413, 413, 429, 429, 453, 453, 466, 466, 473, 473, 497, 497, 556, 556, 578, 578, 606, 606, 680, 680, 684, 684, 697, 697, 750, 750, 810, 810, 870, 870, 900, 900], "q = (0, 1/2, 0)": [-75, -75, 8, 8, 54, 54, 66, 66, 73, 73, 81, 81, 97, 97, 99, 99, 104, 104, 108, 108, 109, 109, 117, 117, 121, 121, 145, 145, 150, 150, 166, 166, 190, 190, 198, 198, 204, 204, 224, 224, 239, 239, 248, 248, 251, 251, 295, 295, 306, 306, 313, 313, 323, 323, 329, 329, 353, 353, 377, 377, 387, 387, 390, 390, 405, 405, 408, 408, 447, 447, 449, 449, 471, 471, 477, 477, 551, 551, 576, 576, 606, 606, 628, 628, 719, 719, 734, 734, 774, 774, 794, 794, 875, 875, 877, 877], "q = (0, 1/2, 1/2)": [-72, -72, -46, -46, 41, 41, 61, 61, 73, 73, 75, 75, 91, 91, 92, 92, 102, 102, 104, 104, 115, 115, 127, 127, 130, 130, 147, 147, 167, 167, 173, 173, 185, 185, 191, 191, 212, 212, 226, 226, 242, 242, 245, 245, 252, 252, 265, 265, 293, 293, 317, 317, 328, 328, 328, 328, 365, 365, 370, 370, 392, 392, 392, 392, 411, 411, 412, 412, 436, 436, 452, 452, 472, 472, 479, 479, 553, 553, 574, 574, 604, 604, 630, 630, 719, 719, 737, 737, 770, 770, 795, 795, 876, 876, 877, 877], "q = (1/2, 1/2, 1/2)": [-51, -51, -51, -51, 46, 46, 46, 46, 84, 84, 84, 84, 89, 89, 89, 89, 107, 107, 107, 107, 126, 126, 126, 126, 148, 148, 148, 148, 168, 168, 168, 168, 192, 192, 192, 192, 206, 206, 206, 206, 237, 237, 237, 237, 274, 274, 274, 274, 298, 298, 298, 298, 322, 322, 322, 322, 359, 359, 359, 359, 402, 402, 402, 402, 411, 411, 411, 411, 442, 442, 442, 442, 472, 472, 472, 472, 554, 554, 554, 554, 617, 617, 617, 617, 728, 728, 728, 728, 782, 782, 782, 782, 876, 876, 876, 876], "q = (1/2, 1/2, 0)": [-33, -33, -33, -33, 51, 51, 51, 51, 80, 80, 80, 80, 92, 92, 92, 92, 100, 100, 100, 100, 136, 136, 136, 136, 144, 144, 144, 144, 166, 166, 166, 166, 186, 186, 186, 186, 201, 201, 201, 201, 242, 242, 242, 242, 273, 273, 273, 273, 299, 299, 299, 299, 327, 327, 327, 327, 356, 356, 356, 356, 402, 402, 402, 402, 412, 412, 412, 412, 444, 444, 444, 444, 468, 468, 468, 468, 554, 554, 554, 554, 618, 618, 618, 618, 728, 728, 728, 728, 783, 783, 783, 783, 875, 875, 875, 875]}, "dispersion_cm-1": {"(ζ, 0, 0)": {"ζ = 0": [-145, -137, -116, -110, -87, -48, 0, 0, 0, 43, 44, 52, 72, 74, 76, 80, 87, "…", 828, 859, 866, 900, 902], "ζ = 1/4*": [-140, -136, -122, -115, -76, 31, 33, 39, 43, 44, 45, 49, 59, 67, 80, "…", 820, 865, 869, 900, 901], "ζ = 1/2": [-135, -135, -124, -124, -46, -46, 44, 44, 51, 51, 64, 64, 68, 68, 75, 75, 95, 95, 100, 100, 109, 109, 116, 116, 133, 133, 138, 138, 152, 152, "…", 697, 697, 750, 750, 810, 810, 870, 870, 900, 900]}, "(0, ζ, 0)": {"ζ = 0": [-145, -127, -113, -110, -48, 0, 0, 0, 29, 43, 44, 52, 73, 74, 76, 80, 87, "…", 800, 859, 866, 900, 902], "ζ = 1/4*": [-101, -92, -56, -48, -40, -9, 31, 39, 53, 63, 76, 76, 79, 85, 90, "…", 806, 860, 861, 896, 896], "ζ = 1/2": [-75, -75, 8, 8, 54, 54, 66, 66, 73, 73, 81, 81, 97, 97, 99, 99, 104, 104, 108, 108, 109, 109, 117, 117, 121, 121, 145, 145, 150, 150, "…", 734, 734, 774, 774, 794, 794, 875, 875, 877, 877]}, "(0, 0, ζ)": {"ζ = 0": [-145, -137, -116, -110, -87, -48, 0, 0, 0, 29, 43, 44, 52, 73, 74, 76, 80, "…", 812, 859, 866, 902, 904], "ζ = 1/4*": [-143, -137, -117, -112, -82, -44, -15, -15, 7, 32, 43, 45, 66, 72, 73, "…", 810, 860, 866, 902, 904], "ζ = 1/2": [-139, -139, -116, -116, -60, -60, -33, -33, 24, 24, 54, 54, 72, 72, 91, 91, 93, 93, 100, 100, 114, 114, 115, 115, 127, 127, 133, 133, 149, 149, "…", 721, 721, 744, 744, 805, 805, 863, 863, 903, 903]}}, "density_of_states": {"bin_width_cm-1": 50, "percent_of_modes": [3, 10, 12, 10, 6, 7, 8, 6, 6, 6, 0, 4, 3, 2, 3, 3, 1, 4, 1], "percent_imaginary": 5.3}, "mean_frequency_cm-1": null, "zero_point_energy_meV_per_atom": null, "vibrational_entropy_J_per_K_mol_atoms": null, "isochoric_heat_capacity_J_per_K_mol_atoms": null}, "ground_state": {"method": "r²SCAN", "program": "our DFT code", "energy_above_hull_meV_per_atom": 68, "magnetic_order": "none"}, "notes_on_the_results": {"notes": ["There are imaginary modes at 8 of the 8 wavevectors that were calculated. The lowest calculated mode is 145i cm⁻¹ at Γ. It has 97% of its kinetic energy on O. O moves furthest. So the crystal would distort at 0 K, unless zero-point motion prevents it. Heat can make such a structure stable, which harmonic phonons can't show.", "The sums over the modes don't count as values, since they need every mode to be real. With every imaginary mode, which is 5.3% of all, taken as a real one of the same size, the sums over the zone give a mean frequency of 332 cm⁻¹, a zero-point energy of 61.7 meV per atom, and at 298 K an entropy of 24.1 and a heat capacity of 19.5 J/(K·mol of atoms). The lowest gap in the spectrum runs from 502 to 546 cm⁻¹.", "The remaining notes are on the crystal's structure and ground state.", "Another structure of this formula, one from the Materials Project in space group P2_1/c, lies 27 meV per atom below the crystal."]}, "run_times": {"this_property": ["Our DFT code, r²SCAN single point (32 atoms, 64 k-points): 38 s on 4 vCPUs (AMD EPYC).", "Our DFT code, r²SCAN single point, 129 runs: from 11 s (32 atoms, 64 k-points) to 70 s (64 atoms, 32 k-points) on 16 vCPUs (AMD EPYC), summing to 76 min.", "Our DFT code, r²SCAN DFPT permittivity and Born charges with their ground state (32 atoms, 36 k-points, further k-points of its own for the field's response): 51 s on 16 vCPUs (AMD EPYC).", "phonopy, phonon spectrum and thermal properties from given force constants (32 atoms): 9 s on 4 vCPUs (AMD EPYC).", "phonopy, phonon density of states from given force constants (32 atoms): 4 s on 4 vCPUs (AMD EPYC).", "phonopy, phonon dispersion from given force constants (32 atoms): 3 s on 4 vCPUs (AMD EPYC).", "Together these used 20 vCPU-hours."]}}